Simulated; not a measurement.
{"formula": "MgAl2O4", "space_group": "Fd-3m", "property": "point defect", "of": {"defect": "interstitial H"}, "method": {"name": "r²SCAN supercell at one k-point, searched from several starting structures in PBEsol, corrected for its size, and set against HSE06's band edges, with the energies of the states that are stable or nearly so from a larger supercell of 182 atoms", "program": "VASP 6.6.1, with our DFT code for the band edges and the permittivity, and pydefect 0.10.1 for the correction", "known_error": "Hydrogen's levels were 0.07 eV from measured ones on average in eight semiconductors, though in wide gaps it came out deep where a shallow state is also seen; formation energies were 0.5 eV off for Schottky and Frenkel pairs, nearly all in halides, and a like calculation of neutral oxygen vacancies was 0.8 eV off; those tests had no larger supercell."}, "notes": ["Charges from +1 to −1 were calculated, in a supercell of 84 atoms whose images lie 9.9 Å apart. There, at one mean-value k-point, away from Γ, VASP relaxed twelve defect structures with PBEsol, and then, with r²SCAN, the best at each charge that the defect held. A relaxation stops, often at its first step in the second functional, once it is predicted to gain under 4 meV more in the first or 8 meV in the second, and that gain is counted. One that runs out of steps may have up to 50 meV left. The size correction (after Kumagai and Oba) uses a static permittivity of 7.9.", "Only its likeliest places were calculated, so a lower one may have been missed. Only the nearest neighbours are listed, so longer bonds may be left out. HSE06 often makes so wide a gap too narrow, by a few tenths of an eV or, in the widest, by over 2 eV, so levels may lie further from one edge or both than is given, and one just inside the true gap may be missed. The edges' error also passes into the formation energies of charged states, and of those with a shallow or localised carrier.", "The remaining notes are on the crystal's structure and ground state.", "The gap in r²SCAN is typically 20 to 30% too narrow, by our tests."], "structure": {"origin_choice": 2, "cell": {"a": 8.085}, "sites": [["Mg", "8a", 0.125, 0.125, 0.125], ["Al", "16d", 0.5, 0.5, 0.5], ["O", "32e", 0.2636, 0.2636, 0.2636]], "relaxed_in": "r²SCAN", "starting_structure": "a measured one from the Crystallography Open Database"}, "values": {"host_band_gap_eV": 7.18, "stable_charges": [1, -1], "transition_levels": [{"charges": "+1/-1", "above_valence_band_eV": 5.07, "below_conduction_band_eV": 2.11}], "formation_energy_with_fermi_level_at_valence_band_top_eV": {"+1": -1.35, "0": 4.01, "-1": 8.79}, "formation_energy_with_fermi_level_in_mid_gap_eV": 2.24, "growth_for_these_energies": {"favours_the_defect": "most", "chemical_potentials_from_elements_at_0_K_eV": {"H": -0.71}, "in_equilibrium_with": ["H₂ gas at 1000 K and 1 bar"]}, "capture_of_a_carrier": {"charge_before": -1, "captures": "hole", "zero_phonon_line_eV": 4.78, "relaxation_energy_eV": 1.57, "mean_phonon_energy_meV": 77, "huang_rhys_factor": 20.3, "classical_barrier_to_nonradiative_capture_eV": 1.63, "emission_peak_if_radiative_eV": 3.2, "emission_width_at_300_K_eV": 0.86}}, "ground_state": {"method": "r²SCAN", "program": "our DFT code", "energy_above_hull_meV_per_atom": 0, "magnetic_order": "none"}, "notes_on_the_results": {"notes": ["Aligned by the mean electrostatic potential, HSE06's valence-band top lies 0.86 eV below r²SCAN's, and its conduction-band bottom 0.11 eV above r²SCAN's, whose gap is 6.20 eV with the supercell's settings. Unless it is said below, a deep level stays put while those edges move, so its depth changes by that edge's shift.", "With r²SCAN, VASP also relaxed the states that are stable or nearly so in a larger supercell, of 182 atoms whose images lie 12.8 Å apart, and corrected them likewise. That changed their energies by 0.00 eV at +1, 0.00 eV at 0 and +0.01 eV at −1. The results include those changes, while the structures, the relaxation that follows a capture and any other state's energy are the first cell's. Counting from the valence-band top, the first cell alone gave (+1/−1) at 5.07 eV.", "The level (+1/−1) takes more than one electron at once (negative U), and there the charge 0 lies 0.30 eV higher.", "At a charge of +1, it has 1 O at 0.99 Å. At a charge of −1, it has 2 Mg at 1.66 Å.", "At a charge of −1 the defect can capture a hole from the valence-band top, which frees 4.78 eV. The atoms then move, by 1.8 amu^½ Å in mass-weighted distance, and give 1.57 eV to phonons, so the emission peaks at 3.20 eV. Of that relaxation, 0.46 eV is the correction for the cell's size, mostly for the ions' polarisation beyond it. The motion and its forces are only those within the cell. By the forces that set off that motion, the phonons' mean energy is 77 meV, and so the Huang–Rhys factor is 20. That makes the band 0.82 eV wide at half its height in the cold, and 0.86 eV at 300 K. The two states' parabolas cross 1.6 eV up, which is the classical barrier to capture without light. Any error in HSE06's gap passes into these energies. This capture is at the level (0/−1), 4.78 eV above the valence-band top and 2.40 eV below the conduction-band bottom. That isn't among the levels above, since the state at a charge of 0 misses being stable by 0.30 eV where it comes nearest. In that state, with one unpaired electron and 55% of the atoms' spin on one H, it has 2 Mg at 1.82 Å and 6 O at 2.14 to 2.19 Å. Stiff modes rule the phonons' mean energy, so the Huang–Rhys factor is a lower bound. The hole is taken from its band's edge, though by this method it first traps itself in this crystal, by 0.67 eV, which would lower the zero-phonon line by as much. In our tests in GaN, this method's emission peaks were 0.15 to 0.9 eV too low.", "H₂ is taken as no richer than at 1000 K and 1 bar, and all else is at 0 K. Steam and hydrogen's other gaseous compounds are counted only as solids at 0 K, so in a crystal that hydrogen reduces easily the true formation energy is higher. With the Fermi level less than 1.35 eV above the valence-band top its energy is below zero, so it would form until it had pushed the Fermi level back."]}, "run_times": {"this_property": ["Our DFT code, r²SCAN single point (14 atoms, 4×4×4 k-mesh): 5 s on 4 vCPUs (AMD EPYC).", "Our DFT code, HSE06 single point with band energies (14 atoms, 4×4×4 k-mesh, bands at 1 k-point): 14 s on 16 vCPUs (AMD EPYC).", "Our DFT code, r²SCAN single point with band energies (14 atoms, 5×5×5 k-mesh, bands at 4 k-points): 4 s on 4 vCPUs (AMD EPYC).", "Our DFT code, r²SCAN DFPT Γ-point phonons, permittivity and Born charges with their ground state (14 atoms, 4×4×4 k-mesh, 4×4×4 k-mesh for the density and further k-points of its own for the field's response): 30 s on 4 vCPUs (AMD EPYC).", "pydefect, finite-size charge corrections, 15 runs: 2 to 4 s each on 4 vCPUs (AMD EPYC), summing to 45 s.", "Its runs, timed or not, include those on the perfect crystal, and any on an element, but not those behind its hull of competing phases."]}}